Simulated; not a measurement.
{"formula": "K2LiScCl6", "space_group": "P2_1/c", "property": "spin–orbit splittings at the band edges", "method": {"name": "r²SCAN with spin–orbit coupling", "program": "dft", "known_error": "In our tests on 11 semiconductors with no atom heavier than tellurium, r²SCAN's split-off energies were typically 5% under the measured ones (in Carrier and Wei, arXiv:cond-mat/0403409), while its gaps are usually too narrow, and its spin splittings have had only one test against measurement (Sakano et al., arXiv:1205.3005)."}, "notes": ["The bands, and so the gap, were made self-consistent with spin–orbit coupling, with no atom moved.", "The crystal has an inversion, which with time reversal keeps every level twofold, so no band's spins are split.", "The remaining notes are on the crystal's structure and ground state.", "The gap of a halide in r²SCAN+rVV10 is typically 25 to 35% too narrow, by our tests."], "caution": "Some of these results are doubtful; see the notes after them.", "values": {"r²SCAN_gap_without_the_coupling_eV": 4.4, "r²SCAN_gap_with_the_coupling_eV": 4.39, "valence_top_at": "Γ", "conduction_bottom_at": "Γ", "valence_spin_splitting_meV": 0, "valence_spin_splitting_coefficient_α_eV_Å": 0, "conduction_spin_splitting_meV": 0, "conduction_spin_splitting_coefficient_α_eV_Å": 0}, "structure": {"cell": {"a": 6.922, "b": 7.035, "c": 12.066, "beta": 124.83}, "sites": [["K", "4e", 0.237, 0.0483, 0.7494], ["Li", "2a", 0, 0, 0], ["Sc", "2d", 0.5, 0, 0.5], ["Cl", "4e", 0.179, 0.2048, 0.4679], ["Cl", "4e", 0.2665, 0.7118, 0.4699], ["Cl", "4e", 0.3146, 0.0057, 0.2532]], "relaxed_in": "r²SCAN+rVV10", "starting_structure": "a calculated one from the Alexandria database"}, "ground_state": {"method": "r²SCAN+rVV10", "program": "dft", "energy_above_hull_meV_per_atom": 0, "magnetic_order": "none"}, "notes_on_the_results": {"notes": ["Without the coupling, the valence edge at Γ has three levels within 107 meV. With it, the second pair of levels there lies 52 meV lower than the first, and the third 124 meV lower. The closest fit to one threefold level has a split-off energy of 54 meV. That doesn't count as a value, since without the coupling another level lies only 37 meV beyond them, and may be among those pairs.", "Without the coupling, the conduction edge isn't a threefold level that lies clear of the other bands, so it gets no split-off energy.", "The remaining notes are on the crystal's structure and ground state.", "Learned potentials relaxed some other structures of this formula and put them higher, and DFT didn't calculate them, so one may still be lower."]}, "run_times": {"this_property": ["r²SCAN single point (20 atoms, 24 k-points): 23 s on 4 vCPUs (Intel Xeon).", "r²SCAN single point (20 atoms, 90 k-points): 19 s on 16 vCPUs (Intel Xeon).", "r²SCAN single point with band energies, 2 runs (20 atoms, 24 k-points): 13 s (bands at 31 k-points) and 14 s (bands at 69 k-points) on 16 vCPUs (Intel Xeon).", "r²SCAN+SOC single point with band energies (20 atoms, 24 k-points, with a search for the band edges over many further k-points): 29 s on 16 vCPUs (Intel Xeon).", "Together these used 22 vCPU-minutes."]}}